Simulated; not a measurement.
{"formula": "InBr2F", "space_group": "Immm", "property": "Bader charges", "method": {"name": "r²SCAN+rVV10, with Bader's analysis of the density", "program": "our DFT code", "known_error": "In our tests on over 100 crystals, our DFT code's and VASP's mean charges of an element differed by 0.01 e in the median, and by about 0.3 e at most, in perchlorates, where our DFT code's match a calculation with all the electrons."}, "notes": ["A Bader charge is not an oxidation state: in a salt it's usually smaller, and in an alloy it also counts how the atoms share the space.", "Our own script averages the atoms' charges, and gives any maximum of the density on a bond between two like atoms of a non-metal or metalloid to those atoms.", "The remaining notes are on the crystal's structure and ground state.", "The gap of a halide in r²SCAN+rVV10 is typically 25 to 35% too narrow, by our tests."], "values": {"mean_charges_e": {"In": 1.79, "Br": -0.5, "F": -0.78}, "mean_basin_volumes_Å3": {"In": 13.6, "Br": 35.9, "F": 16.0}}, "structure": {"cell": {"a": 3.812, "b": 4.205, "c": 12.656}, "sites": [["In", "2a", 0, 0, 0], ["Br", "4j", 0.5, 0, 0.1469], ["F", "2d", 0.5, 0, 0.5]], "relaxed_in": "r²SCAN+rVV10", "starting_structure": "a calculated one from the Alexandria database"}, "ground_state": {"method": "r²SCAN+rVV10", "program": "our DFT code", "energy_above_hull_meV_per_atom": 8, "magnetic_order": "none"}, "run_times": {"this_property": ["Our DFT code, r²SCAN+rVV10 single point with Bader charges (4 atoms, 392 k-points): 11 s on 4 vCPUs (Intel Xeon)."]}}